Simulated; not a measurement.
{"material": "amorphous SiO₂/largely crystalline HfO₂ with an oxide layer of 75% Al and 25% Ge", "family": "dipole layers between amorphous silica and largely crystalline hafnia", "design": {"dopant": "Ge", "codopant": "Al", "share": 75}, "added_cations_1e14_per_cm2": {"Al": 5.44, "Ge": 1.81}, "method": "Learned potentials made this structure. NEP89 quenched the two films, and PET-MAD relaxed them, and then, with every mass set to 25 u, melted the middle of the stack at 5000 K, held it at 3200 K for 4.5 ps, cooled it to 1400 K in 9 ps and then to 100 K, and relaxed it. r²SCAN at 500 eV (PAW, Γ point, dipole correction) then relaxed it for up to 12 steps, towards 0.12 eV/Å. Atoms tagged 0 stayed where the potentials put them, and those tagged 2 moved as one body. The undoped stacks' and crystalline oxides' values were calculated beforehand in the DFT code, with the same PAW files. A threshold shift is the vacuum step of a blank, which is the same stack with a layer of HfO₂, less this stack's.", "check_against_measurements": "This method missed its check: for six elements, differences between mean shifts were 0.32 V off, where 0.25 was allowed and predicting no change gives 0.44. That supports a large change's direction, and not its size. The other quantities are unchecked. Measured with Al alone, in other stacks: +40 mV for each 10¹⁴/cm² (Suarez-Segovia et al., IEEE Electron Device Letters), and +0.12 V for 0.56 nm of its oxide (Zheng et al., IEEE Transactions on Electron Devices, 2022). No measured shift was compared for Ge.", "limits": "There is no silicon channel, gate metal or fixed charge, and the layer was put at the interface by hand. The potentials have no explicit long-range electrostatics. PET-MAD's energies favour large dipoles more than r²SCAN's do, so it probably exaggerates differences between layers. The slab's free faces can set its gap. The melt's height is fixed by an assumed volume for each oxide, which the added thickness mostly repeats.", "note": "This is one small glass. Its step scatters from glass to glass by 0.6 to 1.2 V, depending on the layer, so only the mean of many is a prediction. A state's shares are as the DFT code divides it among the atoms, and another division would give other shares.", "zero_of_the_shifts": "The blank only adds HfO₂ to HfO₂, which should shift nothing, yet its vacuum step lies 0.26 ± 0.05 V from that of the stack with no layer, for an unknown cause. So the zero of these shifts is unsure by about that much, and those from the blank were mostly more negative than the measured ones.", "threshold_shift_of_all_cells_V": {"mean": 0.224, "standard_error": 0.083, "cells": 125, "mean_from_the_stack_with_no_layer": 0.476}, "r2SCAN": {"vacuum_step_hafnia_less_silica_eV": -0.201, "slab_gap_eV": 3.306, "highest_filled_state_shares": {"O": 0.96, "Si": 0.0, "Hf": 0.04, "Al": 0.0, "Ge": 0.0}, "lowest_empty_state_shares": {"O": 0.61, "Si": 0.06, "Hf": 0.09, "Al": 0.04, "Ge": 0.2}, "threshold_shift_V": -1.705, "largest_force_left_eV_per_angstrom": 0.092, "dopants": {"Al": {"effective_coordination_number": 3.93, "oxygen_bond_angstrom": 1.789, "share_of_its_oxygens_on_Si": 0.3, "share_of_its_oxygens_on_Hf": 0.6}, "Ge": {"effective_coordination_number": 3.82, "oxygen_bond_angstrom": 1.751, "share_of_its_oxygens_on_Si": 0.62, "share_of_its_oxygens_on_Hf": 0.12}}, "Si_O_Si_bridges": 42, "oxygens_on_one_Si": 12, "O_O_bonds": 0}, "structure_from_the_learned_potentials": {"cell_angstrom": [10.5, 10.5, 29.0], "elements": "O O O O O Si O Si O O O O Si O Si O Si O Si O O O O Si O Si Si Si O Si O O O Si O Si Si O Si Si O O Si O O Si O Si O O O O O O O Si Si O O O O Si O O O O O O Si O O Si O Hf O O O O Hf Hf O O Hf O O Hf O O Hf O Hf O O O O O Hf O Hf O O O O O O O Hf O O O Hf Hf Hf O O Hf O Hf Hf O O O Hf Hf Hf O O O O O O Hf Hf Hf O O Hf O O O O O O Hf Al Ge O O O O Al O Al O O O O O O Al Ge O Al Al O", "tags": "000101110101011001100000000101101110000000101101110011000101111110111101122221211211221121212222121122221221211221121212221111222112111211111212111111111111111111111", "positions_angstrom": [[1.98, 3.914, 8.074], [7.871, 2.614, 8.192], [5.545, 5.747, 6.696], [5.172, 7.535, 10.428], [4.013, 0.08, 6.116], [2.439, 2.314, 11.264], [3.713, 2.673, 10.396], [1.832, 5.256, 11.35], [9.98, 6.447, 5.314], [6.913, 3.962, 12.938], [4.756, 4.007, 8.463], [4.249, 3.666, 13.094], [0.583, 4.335, 8.803], [6.614, 9.768, 10.257], [3.095, 10.107, 12.544], [0.914, 9.46, 9.053], [7.845, 2.907, 6.577], [1.786, 3.659, 11.791], [2.037, 0.007, 9.671], [8.814, 4.104, 6.055], [8.344, 1.584, 5.741], [6.611, 7.559, 8.373], [1.002, 4.284, 5.66], [5.262, 9.753, 6.732], [1.362, 9.98, 6.539], [8.335, 0.04, 6.264], [10.143, 5.045, 6.154], [7.08, 0.77, 10.707], [5.351, 8.254, 6.108], [8.561, 8.362, 14.117], [9.161, 2.675, 12.777], [2.798, 0.661, 8.367], [0.152, 5.882, 14.932], [8.65, 1.217, 13.232], [4.442, 9.712, 13.288], [9.176, 7.733, 5.952], [5.084, 4.227, 6.894], [10.095, 8.07, 7.249], [2.203, 3.553, 6.486], [0.196, 9.522, 7.604], [6.27, 3.27, 6.326], [4.989, 9.603, 8.319], [5.528, 4.616, 13.406], [9.394, 0.018, 7.519], [8.56, 1.119, 10.112], [5.116, 3.308, 9.896], [2.123, 1.965, 6.181], [4.84, 6.08, 11.098], [7.33, 0.827, 12.324], [5.594, 4.683, 10.651], [6.756, 10.362, 6.603], [8.835, 9.25, 5.335], [2.941, 1.377, 12.665], [1.844, 9.476, 13.358], [10.26, 2.956, 8.976], [2.582, 0.539, 6.768], [6.294, 7.138, 6.825], [2.968, 9.862, 10.912], [7.734, 7.048, 6.144], [8.435, 1.193, 14.823], [8.29, 3.724, 10.572], [8.371, 3.95, 12.186], [8.314, 7.047, 15.096], [3.279, 5.776, 10.854], [1.448, 1.301, 10.498], [10.331, 5.324, 7.757], [6.084, 2.002, 10.192], [0.824, 5.246, 10.091], [8.779, 2.607, 9.505], [5.587, 4.818, 15.052], [3.7, 4.014, 6.077], [5.837, 8.623, 9.372], [7.647, 4.408, 19.247], [1.751, 7.347, 22.158], [5.248, 0.664, 23.686], [0.0, 0.977, 21.86], [5.247, 3.471, 23.624], [0.183, 2.198, 18.122], [8.751, 2.097, 22.153], [6.682, 6.243, 15.991], [8.917, 10.21, 20.213], [1.748, 0.664, 23.681], [4.254, 4.093, 16.896], [5.73, 2.907, 17.625], [5.252, 8.724, 23.632], [5.252, 7.348, 22.163], [1.719, 1.895, 20.11], [5.547, 5.757, 17.549], [3.501, 10.013, 23.258], [1.995, 7.409, 19.922], [0.002, 10.015, 23.256], [1.355, 6.187, 12.527], [3.5, 0.978, 21.866], [8.751, 5.912, 23.683], [5.246, 5.91, 23.686], [7.004, 8.756, 21.681], [9.548, 1.566, 16.455], [0.0, 6.23, 21.864], [4.857, 1.016, 17.52], [4.256, 2.324, 15.492], [1.749, 5.911, 23.679], [3.5, 6.231, 21.863], [1.747, 3.471, 23.619], [7.0, 6.232, 21.871], [9.754, 9.002, 15.09], [3.494, 3.501, 21.669], [10.498, 4.76, 23.248], [5.076, 2.237, 20.015], [10.5, 8.751, 21.678], [8.92, 2.259, 19.974], [9.485, 3.89, 18.273], [3.496, 4.761, 23.25], [5.249, 2.096, 22.157], [7.075, 7.973, 17.688], [1.327, 9.842, 18.695], [7.002, 10.014, 23.262], [3.168, 7.789, 17.714], [1.749, 2.096, 22.15], [7.43, 9.257, 19.645], [1.754, 8.722, 23.627], [8.749, 3.472, 23.622], [10.495, 3.502, 21.665], [1.93, 6.222, 18.284], [5.04, 8.367, 17.569], [10.477, 0.788, 19.526], [8.45, 7.449, 19.946], [6.998, 3.505, 21.671], [7.0, 0.982, 21.872], [8.752, 8.723, 23.635], [8.136, 2.421, 17.492], [4.112, 9.927, 18.65], [6.998, 4.762, 23.255], [7.012, 2.451, 19.268], [3.258, 3.021, 19.65], [8.466, 5.722, 17.219], [8.755, 0.665, 23.683], [7.116, 6.317, 19.068], [5.608, 7.624, 19.696], [5.177, 10.048, 16.173], [9.444, 7.859, 12.896], [6.539, 0.424, 18.659], [3.509, 8.754, 21.676], [3.396, 4.801, 18.762], [8.752, 7.35, 22.164], [2.727, 8.898, 19.255], [3.272, 2.624, 14.115], [2.415, 4.981, 16.41], [0.392, 5.141, 18.737], [9.978, 0.268, 12.972], [0.382, 7.599, 17.164], [10.278, 6.332, 13.193], [3.294, 2.309, 17.786], [1.015, 4.384, 15.464], [9.15, 5.254, 12.531], [1.678, 3.12, 14.445], [7.18, 9.128, 13.995], [9.535, 10.4, 17.668], [5.384, 7.678, 15.533], [0.908, 0.167, 15.809], [9.702, 6.643, 16.248], [0.435, 10.027, 14.224], [10.123, 3.62, 16.232], [0.41, 9.401, 17.195], [5.538, 9.227, 14.585], [5.255, 6.075, 12.699]]}, "structure_after_r2SCAN": {"cell_angstrom": [10.5, 10.5, 29.0], "elements": "O O O O O Si O Si O O O O Si O Si O Si O Si O O O O Si O Si Si Si O Si O O O Si O Si Si O Si Si O O Si O O Si O Si O O O O O O O Si Si O O O O Si O O O O O O Si O O Si O Hf O O O O Hf Hf O O Hf O O Hf O O Hf O Hf O O O O O Hf O Hf O O O O O O O Hf O O O Hf Hf Hf O O Hf O Hf Hf O O O Hf Hf Hf O O O O O O Hf Hf Hf O O Hf O O O O O O Hf Al Ge O O O O Al O Al O O O O O O Al Ge O Al Al O", "tags": "000101110101011001100000000101101110000000101101110011000101111110111101122221211211221121212222121122221221211221121212221111222112111211111212111111111111111111111", "positions_angstrom": [[1.98, 3.914, 8.074], [7.871, 2.614, 8.192], [5.545, 5.747, 6.696], [5.127, 7.562, 10.404], [4.013, 0.08, 6.116], [2.368, 2.368, 11.241], [3.672, 2.703, 10.412], [1.745, 5.315, 11.366], [9.98, 6.447, 5.314], [6.754, 3.962, 12.911], [4.756, 4.007, 8.463], [4.089, 3.793, 13.116], [0.583, 4.335, 8.803], [6.625, 9.778, 10.23], [2.948, 10.2, 12.561], [0.914, 9.46, 9.053], [7.845, 2.907, 6.577], [1.72, 3.711, 11.776], [1.997, 0.045, 9.668], [8.814, 4.104, 6.055], [8.344, 1.584, 5.741], [6.611, 7.559, 8.373], [1.002, 4.284, 5.66], [5.262, 9.753, 6.732], [1.362, 9.98, 6.539], [8.335, 0.04, 6.264], [10.143, 5.045, 6.154], [7.043, 0.799, 10.672], [5.351, 8.254, 6.108], [8.376, 8.468, 14.075], [9.053, 2.79, 12.746], [2.798, 0.661, 8.367], [-0.091, 5.972, 14.882], [8.532, 1.332, 13.192], [4.309, 9.817, 13.257], [9.176, 7.733, 5.952], [5.084, 4.227, 6.894], [10.095, 8.07, 7.249], [2.203, 3.553, 6.486], [0.196, 9.522, 7.604], [6.27, 3.27, 6.326], [4.989, 9.603, 8.319], [5.413, 4.684, 13.429], [9.394, 0.018, 7.519], [8.54, 1.154, 10.116], [5.073, 3.33, 9.907], [2.123, 1.965, 6.181], [4.774, 6.126, 11.107], [7.237, 0.904, 12.279], [5.506, 4.725, 10.647], [6.756, 10.362, 6.603], [8.835, 9.25, 5.335], [2.804, 1.464, 12.659], [1.699, 9.61, 13.401], [10.26, 2.956, 8.976], [2.582, 0.539, 6.768], [6.294, 7.138, 6.825], [2.87, 9.917, 10.936], [7.734, 7.048, 6.144], [8.241, 1.304, 14.757], [8.213, 3.771, 10.534], [8.213, 4.031, 12.154], [8.089, 7.171, 15.059], [3.198, 5.86, 10.917], [1.396, 1.362, 10.442], [10.331, 5.324, 7.757], [6.037, 2.014, 10.145], [0.792, 5.276, 10.067], [8.766, 2.64, 9.513], [5.449, 4.936, 15.054], [3.7, 4.014, 6.077], [5.836, 8.628, 9.368], [7.278, 4.584, 19.174], [1.354, 7.595, 22.065], [4.852, 0.912, 23.592], [-0.396, 1.226, 21.766], [4.851, 3.719, 23.53], [-0.173, 2.326, 18.102], [8.355, 2.345, 22.06], [6.461, 6.417, 16.022], [8.487, 10.459, 20.193], [1.352, 0.912, 23.588], [3.979, 4.301, 16.879], [5.41, 3.071, 17.574], [4.855, 8.972, 23.538], [4.855, 7.596, 22.069], [1.346, 2.068, 20.03], [5.246, 5.917, 17.53], [3.105, 10.261, 23.164], [1.639, 7.592, 19.848], [-0.394, 10.263, 23.162], [1.167, 6.221, 12.511], [3.103, 1.227, 21.772], [8.354, 6.16, 23.59], [4.849, 6.159, 23.592], [6.608, 9.004, 21.587], [9.236, 1.714, 16.448], [-0.396, 6.479, 21.77], [4.512, 1.198, 17.397], [4.056, 2.413, 15.464], [1.352, 6.159, 23.586], [3.103, 6.479, 21.77], [1.35, 3.719, 23.525], [6.603, 6.48, 21.777], [9.565, 9.12, 15.039], [3.097, 3.749, 21.575], [10.101, 5.008, 23.154], [4.705, 2.43, 19.936], [10.103, 8.999, 21.584], [8.562, 2.47, 19.894], [9.145, 4.048, 18.259], [3.1, 5.009, 23.156], [4.852, 2.345, 22.063], [6.722, 8.066, 17.647], [0.974, 9.989, 18.675], [6.605, 10.262, 23.168], [2.839, 7.954, 17.649], [1.352, 2.344, 22.056], [7.076, 9.463, 19.552], [1.357, 8.97, 23.534], [8.352, 3.721, 23.529], [10.099, 3.75, 21.572], [1.616, 6.384, 18.241], [4.695, 8.536, 17.478], [10.123, 0.928, 19.504], [8.084, 7.658, 19.873], [6.602, 3.753, 21.577], [6.604, 1.23, 21.778], [8.355, 8.971, 23.542], [7.808, 2.589, 17.422], [3.751, 10.117, 18.53], [6.602, 5.01, 23.161], [6.649, 2.611, 19.195], [2.886, 3.186, 19.566], [8.214, 5.835, 17.165], [8.358, 0.913, 23.589], [6.698, 6.486, 19.128], [5.196, 7.83, 19.648], [4.918, 10.196, 16.1], [9.258, 7.958, 12.854], [6.186, 0.602, 18.565], [3.112, 9.003, 21.582], [3.098, 4.987, 18.728], [8.355, 7.598, 22.07], [2.406, 9.077, 19.202], [3.08, 2.745, 14.096], [2.148, 5.138, 16.35], [0.118, 5.248, 18.68], [9.872, 0.403, 12.952], [0.086, 7.717, 17.121], [10.078, 6.424, 13.145], [2.968, 2.526, 17.692], [0.767, 4.477, 15.437], [8.909, 5.387, 12.472], [1.48, 3.229, 14.42], [7.0, 9.242, 13.962], [9.189, 10.51, 17.626], [5.134, 7.813, 15.479], [0.667, 0.291, 15.841], [9.454, 6.716, 16.199], [0.268, 10.163, 14.243], [9.87, 3.735, 16.199], [0.08, 9.523, 17.168], [5.368, 9.349, 14.57], [5.204, 6.141, 12.693]]}, "run_times": ["melt and quench of 2 cells with the learned potential PET-MAD, 64 runs (165 atoms): 2,256 to 6,742 s each on 4 vCPUs (AMD EPYC, Intel Xeon).", "r²SCAN relaxation, 128 runs (165 atoms): 96 to 715 s each on 16 vCPUs (AMD EPYC, Intel Xeon).", "HSE06 single point, 4 runs (165 atoms): 383 to 537 s each on 16 vCPUs (AMD EPYC)."]}